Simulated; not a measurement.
{"formula": "Sr2GaBiP", "space_group": "P2_1/m", "property": "plasma frequency and Fermi velocity", "method": {"name": "r²SCAN+rVV10", "program": "The DFT code and BoltzTraP2 26.3.1", "known_error": "In our tests on 28 metals, its plasma frequencies missed the measured ones by 13% in the median and were mostly too high, most of all in the magnets Fe and FeSn, at 1.7 and 2.6 times the measured."}, "notes": ["BoltzTraP2 interpolated the bands from 504 irreducible k-points. The sums over the Fermi surface are at 300 K, without spin–orbit coupling. The plasma frequency is Drude's, unscreened. All electrons are taken to have one mean free path λ, which isn't calculated. Correlations that make electrons heavier are left out."], "values": {"plasma_frequency_eV": 2.26, "rms_fermi_velocity_1e5_m_per_s": 3.81, "resistivity_times_mean_free_path_1e-16_ohm_m2": 39.2, "lowest_plasma_frequency_eV": 0.7, "highest_plasma_frequency_eV": 3.45, "resistivity_times_mean_free_path_along_best_axis_1e-16_ohm_m2": 17.4, "resistivity_times_mean_free_path_along_worst_axis_1e-16_ohm_m2": 320}, "structure": {"cell": {"a": 7.42, "b": 4.454, "c": 9.801, "beta": 107.38}, "sites": [["Sr", "2e", 0.2217, 0.25, 0.3912], ["Sr", "2e", 0.2311, 0.25, 0.9805], ["Ga", "2e", 0.5094, 0.25, 0.7805], ["Bi", "2e", 0.7141, 0.25, 0.3163], ["P", "2e", 0.8285, 0.25, 0.8188]], "relaxed_in": "r²SCAN+rVV10", "starting_structure": "a calculated one from the Alexandria database"}, "ground_state": {"method": "r²SCAN+rVV10", "program": "dft", "energy_above_hull_meV_per_atom": 78, "magnetic_order": "none"}, "notes_on_the_results": {"notes": ["The plasma frequency is 3.45 eV along b, 1.72 at 2° from a and 0.70 at 2° from the normal to the ab plane, with a root mean square of 2.26. On their own k-mesh, these sums have 0.42 states per eV and atom at the Fermi level.", "The resistivity times λ is 17.4 × 10⁻¹⁶ Ω m² along b, 62.4 at 4° from a and 320 at 4° from the normal to the ab plane, with a harmonic mean of 39.2."]}, "run_times": {"this_property": ["r²SCAN+rVV10 single point with band energies, 5 runs (10 atoms, 144 k-points): from 11 s (bands at 198 k-points) to 27 s (bands at 504 k-points) on 16 vCPUs (AMD EPYC), summing to 91 s.", "BoltzTraP2, band interpolation and Boltzmann transport, 3 runs (10 atoms, 2 bands): from 3 s (74 irreducible k-points) to 4 s (504 irreducible k-points) on 4 vCPUs (AMD EPYC), summing to 10 s.", "Together these used 25 vCPU-minutes."]}}